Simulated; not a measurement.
{"formula": "PdCl2", "space_group": "P2_1/c", "property": "refractive index and optical absorption", "method": {"name": "r²SCAN+rVV10 by independent particles, moved to HSE06's gap, without excitons, local fields, phonons or spin–orbit coupling", "program": "dft", "known_error": "In our tests on 54 crystals with direct gaps over 1.2 eV, it missed the refractive index measured below the gap by 3% on average, while Abbe numbers were about a quarter too high, and absorption near the edge was often only half the measured."}, "notes": ["The onsets share the error of HSE06's gap. We have no test on such crystals, and in our tests on nine compounds of Pd, Pt or Ir without moments, none an oxide, fluoride or chloride, HSE06 missed the measured gap by 0.3 eV on average, either way.", "Coordinates of k are in the reciprocal axes of the conventional cell."], "caution": "Some of these results are doubtful; see the notes after them.", "structure": {"cell": {"a": 5.518, "b": 3.83, "c": 6.456, "beta": 107.63}, "sites": [["Pd", "2a", 0, 0, 0], ["Cl", "4e", 0.2575, 0.243, 0.8145]], "relaxed_in": "r²SCAN+rVV10", "starting_structure": "a calculated one from the Materials Project"}, "values": {"refractive_index_at_long_wavelengths": 2.32, "electronic_permittivity": 5.39, "refractive_index_at_589_nm": 2.51, "refractive_index_at_589_nm_by_polarisation": {"along b": 2.29, "perpendicular to the bc plane": 2.31, "along c": 2.89}, "birefringence_at_long_wavelengths": 0.479, "birefringence_at_589_nm": 0.601, "abbe_number": null, "onset_of_direct_absorption_at_1_per_μm_eV": 2.73, "onset_above_band_gap_eV": 0.64, "onset_of_direct_absorption_at_10_per_μm_eV": 3.07, "direct_absorption_at_589_nm_per_μm": 0, "efficiency_of_an_ideal_solar_cell_0.5_μm_thick_by_direct_absorption_percent": 6.9}, "measured": ["Measured: refractive index 1.75 (monoclinic, at 589 nm, least principal value).", "Measured: refractive index 2.5 (monoclinic, at 589 nm, greatest principal value).", "Measured: refractive index 2.04 (monoclinic, at 589 nm, middle principal value)."], "ground_state": {"method": "r²SCAN+rVV10", "program": "dft", "energy_above_hull_meV_per_atom": 0, "magnetic_order": "none"}, "notes_on_the_results": {"notes": ["Every transition is moved up by 1.33 eV, which makes the least direct gap 2.46 eV, as in HSE06. The band gap in HSE06 is 2.09 eV, and without phonons nothing is absorbed between the two.", "The transition across r²SCAN+rVV10's least direct gap, at a point near k = (0.37, 0, −0.31), is forbidden or nearly so: its Kane energy 2|p|²/m is under 0.01 eV. The first transition at that point whose mean Kane energy is 1 eV or more lies 2.91 eV higher.", "Some polarisation reaches 1 per μm at 2.70 eV, and at 2.80 eV all of them do, a spread of 0.11 eV. The first polarisation lies nearly perpendicular to the ab plane and the last at 5° from a, 88° apart.", "Up to 9 eV, the mean ε₂, smoothed, has peaks of 5.7 at 4.1 eV, 5.7 at 4.5 eV and 3.8 at 6.3 eV.", "The mean index rises by 0.2240 from 656 to 486 nm, for an Abbe number of 6.8, which doesn't count, since the crystal absorbs at or near those wavelengths.", "Sunlight (AM1.5G) offers 12.7 mA/cm² above the band gap of 2.09 eV, of which a film 500 nm thick on a mirror, with no reflection at its front, absorbs 4.3 by direct transitions. With only the radiative loss of a perfect absorber with that gap, a film's efficiency would be 6.9%. With so indirect a gap a real film also absorbs with a phonon's help, as silicon does, and could be far more efficient. That is as uncertain as the absorption near the edge.", "The shift exceeds the gap that it corrects, so the strength of the absorption near the edge is uncertain. Local fields would lower the index and the absorption most for light polarised perpendicular to its layers. In our tests on four layered semiconductors, that index less the one within the layers was 0.2 to 0.6 too high, so a large birefringence may be half the real one, and a small one many times too small or of the wrong sign.", "The remaining notes are on the crystal's structure and ground state.", "In our tests on compounds of Rh, Ir, Pd, Pt or Au with oxygen or a halogen, so narrow a gap in r²SCAN+rVV10 was typically 45 to 65% narrower than HSE06's, which may itself be too wide."]}, "run_times": {"this_property": ["HSE06 single point with band energies (6 atoms, 120 k-points, bands at 6 k-points): 14 s on 16 vCPUs (AMD EPYC).", "r²SCAN+rVV10 single point with independent-particle optics, 2 runs (6 atoms, 240 k-points): 14 s (1 k-point for the optics, 20 empty bands) and 2.2 min (36 empty bands) on 4 vCPUs (AMD EPYC).", "Together these used 13 vCPU-minutes."]}}